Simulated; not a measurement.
{"formula": "CsNa2CeI6", "space_group": "R3", "property": "Bader charges", "method": {"name": "r²SCAN+U (U = 1 eV on Ce), with Bader's analysis of the density", "program": "our DFT code", "known_error": "In our tests on over 100 crystals, our DFT code's and VASP's mean charges of an element differed by 0.01 e in the median, and by about 0.3 e at most, in perchlorates, where our DFT code's match a calculation with all the electrons."}, "notes": ["A Bader charge is not an oxidation state: in a salt it's usually smaller, and in an alloy it also counts how the atoms share the space.", "Our own script averages the atoms' charges, and gives any maximum of the density on a bond between two like atoms of a non-metal or metalloid to those atoms.", "The values leave out spin–orbit coupling.", "The remaining notes are on the crystal's structure and ground state.", "In our tests on UO₂, CeO₂ and CeF₃, the gap in r²SCAN+U was about 1 to 3 eV too narrow (against the measured gaps in Chen and Kaltsoyannis, J. Phys. Chem. C 126, 11426, 2022; Lukens et al., Chemical Science, 2023; and Itoh et al., Journal of Luminescence, 2009).", "r²SCAN+U can choose the wrong magnetic order, or give one to a crystal that really has none."], "caution": "The crystal's structure or ground state is in some doubt; see the notes after the results.", "values": {"mean_charges_e": {"Cs": 0.85, "Na": 0.88, "Ce": 1.89, "I": -0.75}, "mean_basin_volumes_Å3": {"Cs": 42.0, "Na": 10.8, "Ce": 23.1, "I": 58.8}}, "structure": {"cell": {"a": 8.314, "c": 22.78}, "sites": [["Cs", "3a", 0, 0, 0], ["Na", "3a", 0, 0, 0.2033], ["Na", "3a", 0, 0, 0.7213], ["Ce", "3a", 0, 0, 0.5318], ["I", "9b", 0.004, 0.3368, 0.1271], ["I", "9b", 0.1034, 0.7615, 0.2886]], "relaxed_in": "r²SCAN+U (U = 1 eV on Ce)", "starting_structure": "a calculated one from the Alexandria database"}, "ground_state": {"method": "r²SCAN+U", "program": "our DFT code", "energy_above_hull_meV_per_atom": 29, "magnetic_order": "ferromagnetic", "kind_of_order_is_decided_in_this_method": false}, "notes_on_the_results": {"notes": ["The basins leave out 3% of the cell, where the density is under 0.001 electrons per bohr³.", "The remaining notes are on the crystal's structure and ground state.", "The magnetic order is undecided, since the lowest states are too close to rank with confidence. The spins lie 8.3 Å or more apart and hardly couple, so they would be paramagnetic at all but the lowest temperatures."]}, "run_times": {"this_property": ["Our DFT code, r²SCAN+U single point with Bader charges (10 atoms, 108 k-points, spin-polarised): 4.6 min on 16 vCPUs (Intel Xeon)."]}}